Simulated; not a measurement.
{"fragment": "Ni(C2H4)Cl", "formula": "NiC2H4Cl", "face": "Ni₂Al₃(10-11)", "about": "Part of a network of reactions for the thermal atomic layer deposition of Ni2Al3 on itself. The slab was cut from the crystal at rev-vdW-DF2's lattice (a = 4.023, c = 4.895 Å), and is 8.5 Å thick, with its lowest 56% of atoms held and Al outermost. In rev-vdW-DF2 it had the lowest surface energy of 27 endings of 9 low-index faces that aren't polar, each in its smallest cell, at chemical potentials midway between those of the film's equilibria with its two neighbouring solids. In rev-vdW-DF2's tests of this slab with Cl, CO and an adatom, a finer k-mesh than the energies' moved an energy of adsorption by up to 0.01 eV (0.9%), a wider cell (where the site was the same) by 0.01 eV (0.9%), and more held layers by 0.04 eV (2.9%), where the percentages are of those energies' mean size.", "method": "Plane-wave PAW DFT. rev-vdW-DF2 made the structures and vibrations, from starts that learned potentials proposed, and r²SCAN+rVV10, optB88-vdW and RPBE are single points on those structures. optB88-vdW is close kin to rev-vdW-DF2, so their agreement shows little, and RPBE has no dispersion, so it binds large fragments too weakly. A star marks what is adsorbed. Each fragment is alone in its cell on a clean face, where a film that grows is crowded and rough. Energies are electronic, with no zero-point energy unless they say so. The slab is Al60Ni30, with its lowest 50 atoms held, in a cell of 1.21 nm² by 25 Å, with a dipole correction. Its k-mesh is 2×2 shifted for structures and 3×3 for energies, which are extrapolated from a Gaussian smearing of 0.2 eV. Each energy had a search for lower electronic states. rev-vdW-DF2's also tested for a magnet, and the other methods have spin only where it found one. Free molecules and solids were relaxed in rev-vdW-DF2 too, in cells and meshes of their own, and each method has one cutoff for them and the slab. Atoms count as bonded within 1.22 times the sum of their covalent radii plus 0.1 Å, and hollows of different stacking aren't told apart. Wavenumbers are with the slab held still, so by the reduced mass the stretch of a bond to one of its atoms is too low, by up to about half where that atom is much the lighter.", "search": "The learned potential PET-MAD relaxed 112 starts, which were made by docking it at random sites. It then tried 64 changes to the lowest. Another learned potential relaxed 144 more starts. DFT relaxed 5 of the proposed structures.", "known_errors": ["Against 9 binding energies of H, O and small molecules on Ru, Rh and Ir, derived from measurements, the mean absolute error was 0.33 eV (29% of the mean size) in rev-vdW-DF2, 0.49 (43%) in r²SCAN+rVV10, 0.33 (29%) in optB88-vdW and 0.29 (25%) in RPBE. In rev-vdW-DF2, all of them were too strong. RPBE's error is mostly that of NH₃ and two alkanes, which it binds too weakly or not at all. In rev-vdW-DF2, 7 differences between them of over 0.2 eV (0.61 on average) were 25% off, and 100% had the right sign. So rev-vdW-DF2 missed our pass mark (0.2 eV and 25%, with differences under 50% off and 85% right in sign). Trends between faces are barely tested. No measured case had a halogen, a precursor or a large ligand, or was on Mo or a compound.", "In all 26 whole reactions that were checked against tabulated enthalpies (of metal halides, carbonyls and RuO₄), all four methods put the way from the gaseous precursor to the film too far uphill, by a mean 1.6 to 1.9 eV a molecule (47% to 57% of the mean size). Their spread doesn't show this error, and how it's shared among the steps is unknown.", "A random 75 early fragments were searched again, about three times as hard and from another seed. In rev-vdW-DF2 that found a state over 0.1 eV lower (3% of a mean formation energy) in 6 of them, by at most 0.8 eV. The larger ones among them had had about 50 to 65 starts on PET-MAD, where later ones have 112."], "first_starts_that_became_something_else_on_PET-MAD": {"Ni(C2H4)* + Cl*": 2}, "formation_energy_eV": {"reaction": "Ni(solid) + 2 CH4(g) + HCl(g) → Ni(C2H4)Cl* + 2.5 H2(g)", "rev-vdW-DF2": -1.11, "r²SCAN+rVV10": -1.03, "optB88-vdW": -1.29, "RPBE": -0.33, "range": "0.96 eV, 102% of their mean size (0.26 eV without RPBE)", "signs": "agree"}, "in_rev-vdW-DF2": {"bonded": "Ni to 4 Al; C to 1 Al (×2); Cl to 1 Al", "bonds_to_the_slab_Å": {"Ni1–Al(s)": [2.3, 2.36, 2.4, 2.41], "C2–Al(s)": [2.05], "C5–Al(s)": [2.09], "Cl8–Al(s)": [2.33]}, "own_bonds_Å": {"C2–H3": 1.1, "C2–H4": 1.11, "C2–C5": 1.55, "C5–H6": 1.1, "C5–H7": 1.12, "Ni1–Cl8": 2.33}, "bader_charge_e": -3.32, "bader_charges_e": {"Ni1": -1.32, "C2": -0.61, "H3": -0.01, "H4": -0.03, "C5": -0.58, "H6": -0.01, "H7": -0.01, "Cl8": -0.74}, "work_function_eV": {"clean": 3.87, "with_it": 4.25}, "largest_move_of_a_slab_atom_Å": 0.5, "poses_and_their_eV_above_it_on_the_structures_mesh": [["Ni to 4 Al; C to 1 Al (×2); Cl to 1 Al", 0.0], ["Ni to 4 Al; C to 1 Al (×2); Cl to 1 Al", 0.03], ["Ni to 4 Al; Cl to 1 Al", 0.09], ["Ni to 4 Al; Cl to 1 Al", 0.11], ["Ni to 4 Al; Cl to 1 Al", 0.14]], "structure_Å": "Ni1 0.00 0.00 1.45; C2 -2.96 -1.79 2.18; H3 -3.34 -2.48 2.96; H4 -3.38 -0.80 2.41; C5 -1.42 -1.73 2.21; H6 -0.98 -2.70 2.51; H7 -1.06 -1.02 3.00; Cl8 1.00 1.79 2.56; Al(s) -1.47 0.96 -0.12; Al(s) 1.65 -0.89 -0.06; Al(s) 1.12 1.75 0.23; Al(s) -0.91 -1.70 0.19; Al(s) -3.67 -2.29 0.32"}, "run_times": ["a search for a fragment's poses with the learned potential PET-MAD (98 atoms): 617 s on 16 vCPUs (AMD EPYC).", "relaxations with a learned potential, and not DFT (98 atoms): 25 s on one shared H100.", "rev-vdW-DF2 relaxation of a slab, 6 runs (90 to 98 atoms): 31 to 357 s each on 16 vCPUs (AMD EPYC, Intel Xeon).", "rev-vdW-DF2 single point on a slab, with a search for lower electronic states, 4 runs (90 to 98 atoms): 43 to 650 s each on 16 vCPUs (AMD EPYC, Intel Xeon).", "r²SCAN+rVV10 single point on a slab, with a search for lower electronic states, 2 runs (90 to 98 atoms): 135 to 348 s each on 16 vCPUs (AMD EPYC, Intel Xeon).", "optB88-vdW single point on a slab, with a search for lower electronic states, 2 runs (90 to 98 atoms): 32 to 45 s each on 16 vCPUs (AMD EPYC).", "RPBE single point on a slab, with a search for lower electronic states, 2 runs (90 to 98 atoms): 42 to 44 s each on 16 vCPUs (AMD EPYC).", "rev-vdW-DF2 force constants of an adsorbate by finite differences in the DFT code, 2 runs (98 atoms): 319 to 472 s each on 16 vCPUs (AMD EPYC)."]}